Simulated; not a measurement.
{"material": "Al₃Sc(111) on TiSi₂(001) (C54 structure)", "family": "metal films on silicides and a germanide", "design": {"metal": "Al3Sc(111)", "substrate": "TiSi2(001)"}, "interface": "Al₃Sc(111) on TiSi₂(001) (C54 structure)", "metal_structure": "L1₂", "model": "A clean film on a clean face, at 0 K. It is strained to a common cell with at least six of its atoms to a layer, and never to a smaller one or a multiple of that, even where the two lattices match, so it usually meets the face at many different sites. The work of adhesion is the work to part them, or twice the metal's surface energy if that is less. The contact angle follows from it by the Young–Dupré equation.", "method": "r²SCAN+rVV10 with PAW at 450 eV, in the DFT code. The learned potential PET-MAD searched for the face's reconstruction and the film's placing, and DFT relaxed the lowest that it found, with the ceramic's lower half held and the film's outer layers rigid. There is no dipole correction. Each material's crystal and surface energy, and an insulator's band edges, were calculated once beforehand, and aren't among this design's timed runs.", "check_against_measurements": {"summary": "No measurement of wetting was found for these crystals, so the values are unchecked. On insulating oxides and halides, the same method's changes were 0.73 J/m² off, against 0.84 for predicting none.", "properties": {}}, "known_limit": "The work to part is the strained film's, while the metal's surface energy is the unstrained one. The contact angle, the cap on the work of adhesion and any interface energy therefore mix the two, and may be biased where the strain changes the film's area by over 5%, as it does in this cell. The size of that bias wasn't calculated.", "warnings": ["The film is perfectly ordered, and none of its elements is let gather at a face. Its contact angle is only formal."], "work_of_adhesion_J_per_m2": 2.91, "work_to_part_J_per_m2": 2.91, "work_to_part_before_sides_relax_J_per_m2": 3.05, "work_to_part_by_PET_MAD_J_per_m2": 2.58, "given_back_as_sides_relax_J_per_m2": {"film": 0.06, "ceramic": 0.08}, "contact_angle_degrees": 20, "metal_surface_energy_J_per_m2": 1.5, "ceramic_surface_energy_mean_of_both_faces_J_per_m2": 2.26, "first_layer_above_highest_ceramic_atom_angstrom": 2.17, "first_layer_to_nearest_ceramic_atom": {"Al–Si": {"least_angstrom": 2.62, "mean_angstrom": 2.67, "film_atoms": 9, "film_atoms_near_the_least": 9, "near_means_within_angstrom": 0.35}, "Al–Ti": {"least_angstrom": 2.73, "mean_angstrom": 2.78, "film_atoms": 9, "film_atoms_near_the_least": 9, "near_means_within_angstrom": 0.35}, "Sc–Si": {"least_angstrom": 2.78, "mean_angstrom": 2.81, "film_atoms": 3, "film_atoms_near_the_least": 3, "near_means_within_angstrom": 0.35}, "Sc–Ti": {"least_angstrom": 2.95, "mean_angstrom": 2.96, "film_atoms": 3, "film_atoms_near_the_least": 3, "near_means_within_angstrom": 0.35}}, "in_the_top_angstrom_of_a_cell_of_the_bare_face": "1 Ti and 2 Si", "area_angstrom2": 78.3, "film_principal_strains": [-0.0451, -0.0513], "angle_as_laid_between_film_shortest_in_plane_bond_and_face_shortest_repeat_degrees": 29.8, "k_mesh": [3, 3, 1], "crystals": ["TiSi₂ is indexed in Fddd, with a = 4.771 Å, b = 8.210 Å, c = 8.514 Å, as DFT relaxed it. It started from the Crystallography Open Database's entry 1532210, which PET-MAD relaxed first.", "Al₃Sc is indexed in Pm-3m, with a = 4.079 Å, as DFT relaxed it. It started from the Materials Project's entry mp-2121, which PET-MAD relaxed first."], "structure_relaxed_by_PET_MAD": {"cell_angstrom": [[-4.702, 8.25, 0.0], [-9.495, 0.0, 0.0], [0.0, 0.0, 26.914]], "elements": ["Si", "Si", "Si", "Si", "Si", "Si", "Si", "Si", "Ti", "Ti", "Ti", "Ti", "Ti", "Ti", "Ti", "Ti", "Si", "Si", "Si", "Si", "Si", "Si", "Si", "Si", "Ti", "Ti", "Ti", "Ti", "Si", "Si", "Si", "Si", "Si", "Si", "Si", "Si", "Ti", "Ti", "Ti", "Ti", "Si", "Si", "Si", "Si", "Si", "Si", "Si", "Si", "Al", "Al", "Al", "Al", "Al", "Al", "Al", "Al", "Al", "Sc", "Sc", "Sc", "Al", "Al", "Al", "Al", "Al", "Al", "Al", "Al", "Al", "Sc", "Sc", "Sc", "Al", "Al", "Al", "Al", "Al", "Al", "Al", "Al", "Al", "Sc", "Sc", "Sc", "Al", "Al", "Al", "Al", "Al", "Al", "Al", "Al", "Al", "Sc", "Sc", "Sc"], "positions_angstrom": [[-3.529, 0.607, 5.513], [-5.88, 4.732, 5.513], [-8.277, 0.607, 5.513], [-10.628, 4.732, 5.513], [-3.571, 3.518, 5.513], [-5.922, 7.643, 5.513], [-8.319, 3.518, 5.513], [-10.67, 7.643, 5.513], [-5.924, 2.062, 5.5], [-8.274, 6.187, 5.5], [-1.176, 2.062, 5.5], [-3.527, 6.187, 5.5], [-3.549, 2.062, 7.63], [-5.9, 6.187, 7.63], [-8.297, 2.062, 7.63], [-10.648, 6.187, 7.63], [-5.944, 3.454, 7.63], [-8.295, 7.579, 7.63], [-10.692, 3.454, 7.63], [-13.043, 7.579, 7.63], [-1.154, 0.671, 7.63], [-3.505, 4.796, 7.63], [-5.902, 0.671, 7.63], [-8.253, 4.796, 7.63], [-2.373, 0.01, 9.764], [-4.721, 4.122, 9.788], [-7.119, -0.024, 9.766], [-9.466, 4.121, 9.804], [-2.32, 2.743, 9.828], [-4.67, 6.832, 9.751], [-7.071, 2.724, 9.731], [-9.419, 6.819, 9.76], [-4.778, 1.398, 9.753], [-7.112, 5.512, 9.729], [-9.522, 1.426, 9.748], [-11.872, 5.503, 9.821], [-2.378, 4.12, 12.03], [-0.042, 0.009, 11.803], [-7.078, 4.118, 11.827], [-4.787, -0.021, 11.812], [-2.443, 1.352, 11.969], [-4.735, 5.562, 11.975], [-7.114, 1.428, 11.822], [-9.455, 5.528, 11.973], [-4.741, 2.684, 11.979], [-7.092, 6.805, 11.819], [-9.447, 2.711, 11.968], [-11.895, 6.883, 11.971], [-12.626, 11.007, 14.136], [-7.919, 13.768, 14.223], [-7.95, 8.222, 14.148], [-10.326, 9.593, 14.116], [-15.0, 12.374, 14.247], [-5.592, 6.903, 14.11], [-12.697, 8.276, 14.146], [-7.936, 10.979, 14.224], [-12.61, 13.744, 14.138], [-10.228, 12.374, 14.357], [-10.345, 6.816, 14.304], [-5.582, 9.683, 14.29], [-11.08, 13.757, 16.658], [-11.101, 8.258, 16.641], [-6.333, 11.0, 16.675], [-8.695, 12.374, 16.679], [-8.726, 6.882, 16.647], [-13.46, 9.617, 16.645], [-11.095, 10.993, 16.659], [-15.815, 13.749, 16.677], [-6.353, 8.243, 16.639], [-3.988, 6.868, 16.646], [-8.72, 9.632, 16.647], [-13.455, 12.376, 16.662], [-9.501, 11.002, 19.059], [-14.233, 13.752, 19.059], [-4.768, 8.252, 19.059], [-11.867, 12.377, 19.059], [-11.898, 6.877, 19.059], [-7.135, 9.627, 19.059], [-9.485, 13.752, 19.059], [-9.516, 8.252, 19.059], [-14.248, 11.002, 19.059], [-11.882, 9.627, 19.059], [-7.119, 12.377, 19.059], [-7.15, 6.877, 19.059], [-12.666, 11.002, 21.414], [-7.903, 13.752, 21.414], [-7.934, 8.252, 21.414], [-10.3, 9.627, 21.414], [-15.032, 12.377, 21.414], [-5.567, 6.877, 21.414], [-12.681, 8.252, 21.414], [-7.918, 11.002, 21.414], [-12.651, 13.752, 21.414], [-10.284, 12.377, 21.414], [-10.315, 6.877, 21.414], [-5.552, 9.627, 21.414]]}, "structure_relaxed_by_DFT": {"cell_angstrom": [[-4.702, 8.25, 0.0], [-9.495, 0.0, 0.0], [0.0, 0.0, 26.914]], "elements": ["Si", "Si", "Si", "Si", "Si", "Si", "Si", "Si", "Ti", "Ti", "Ti", "Ti", "Ti", "Ti", "Ti", "Ti", "Si", "Si", "Si", "Si", "Si", "Si", "Si", "Si", "Ti", "Ti", "Ti", "Ti", "Si", "Si", "Si", "Si", "Si", "Si", "Si", "Si", "Ti", "Ti", "Ti", "Ti", "Si", "Si", "Si", "Si", "Si", "Si", "Si", "Si", "Al", "Al", "Al", "Al", "Al", "Al", "Al", "Al", "Al", "Sc", "Sc", "Sc", "Al", "Al", "Al", "Al", "Al", "Al", "Al", "Al", "Al", "Sc", "Sc", "Sc", "Al", "Al", "Al", "Al", "Al", "Al", "Al", "Al", "Al", "Sc", "Sc", "Sc", "Al", "Al", "Al", "Al", "Al", "Al", "Al", "Al", "Al", "Sc", "Sc", "Sc"], "positions_angstrom": [[-3.529, 0.607, 5.513], [-5.88, 4.732, 5.513], [-8.277, 0.607, 5.513], [-10.628, 4.732, 5.513], [-3.571, 3.518, 5.513], [-5.922, 7.643, 5.513], [-8.319, 3.518, 5.513], [-10.67, 7.643, 5.513], [-5.924, 2.062, 5.5], [-8.274, 6.187, 5.5], [-1.176, 2.062, 5.5], [-3.527, 6.187, 5.5], [-3.549, 2.062, 7.63], [-5.9, 6.187, 7.63], [-8.297, 2.062, 7.63], [-10.648, 6.187, 7.63], [-5.944, 3.454, 7.63], [-8.295, 7.579, 7.63], [-10.692, 3.454, 7.63], [-13.043, 7.579, 7.63], [-1.154, 0.671, 7.63], [-3.505, 4.796, 7.63], [-5.902, 0.671, 7.63], [-8.253, 4.796, 7.63], [-2.378, 0.02, 9.774], [-4.735, 4.136, 9.824], [-7.122, -0.019, 9.778], [-9.466, 4.127, 9.82], [-2.337, 2.741, 9.846], [-4.677, 6.842, 9.762], [-7.081, 2.728, 9.745], [-9.432, 6.812, 9.779], [-4.779, 1.407, 9.764], [-7.122, 5.532, 9.745], [-9.526, 1.441, 9.76], [-11.872, 5.519, 9.841], [-2.393, 4.129, 12.038], [-0.082, 0.026, 11.815], [-7.073, 4.125, 11.847], [-4.827, -0.023, 11.825], [-2.487, 1.37, 12.006], [-4.715, 5.606, 12.008], [-7.136, 1.434, 11.839], [-9.459, 5.519, 12.013], [-4.734, 2.658, 12.009], [-7.13, 6.827, 11.834], [-9.45, 2.762, 12.004], [-11.915, 6.88, 12.008], [-12.613, 11.028, 14.148], [-7.89, 13.754, 14.259], [-7.946, 8.234, 14.13], [-10.313, 9.61, 14.125], [-14.987, 12.383, 14.266], [-5.587, 6.904, 14.104], [-12.687, 8.278, 14.125], [-7.912, 10.999, 14.252], [-12.607, 13.738, 14.155], [-10.202, 12.386, 14.353], [-10.337, 6.822, 14.312], [-5.569, 9.695, 14.276], [-11.066, 13.759, 16.662], [-11.094, 8.261, 16.65], [-6.325, 11.008, 16.678], [-8.679, 12.38, 16.685], [-8.717, 6.881, 16.653], [-13.45, 9.627, 16.642], [-11.079, 11.0, 16.663], [-15.807, 13.749, 16.685], [-6.344, 8.251, 16.643], [-3.975, 6.877, 16.624], [-8.707, 9.631, 16.627], [-13.442, 12.38, 16.669], [-9.493, 11.004, 19.059], [-14.226, 13.754, 19.059], [-4.761, 8.254, 19.059], [-11.859, 12.379, 19.059], [-11.89, 6.879, 19.059], [-7.127, 9.629, 19.059], [-9.478, 13.754, 19.059], [-9.508, 8.254, 19.059], [-14.241, 11.004, 19.059], [-11.875, 9.629, 19.059], [-7.112, 12.379, 19.059], [-7.142, 6.879, 19.059], [-12.658, 11.004, 21.415], [-7.895, 13.754, 21.415], [-7.926, 8.254, 21.415], [-10.292, 9.629, 21.415], [-15.024, 12.379, 21.415], [-5.56, 6.879, 21.415], [-12.674, 8.254, 21.415], [-7.911, 11.004, 21.415], [-12.643, 13.754, 21.415], [-10.277, 12.379, 21.415], [-10.308, 6.879, 21.415], [-5.544, 9.629, 21.415]]}, "run_times": ["search of a film's placings with PET-MAD (96 atoms): 46 s on 16 vCPUs (Intel Xeon).", "r²SCAN+rVV10 relaxation of a slab, 5 runs (48 to 96 atoms): 38 to 134 s each on 16 vCPUs (AMD EPYC, Intel Xeon)."]}